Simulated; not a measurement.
{"formula": "SrCo2SbN", "space_group": "Cmcm", "property": "magnetic ground state among collinear orders", "method": {"name": "r²SCAN", "program": "dft", "known_error": "On metals of V to Ni other than oxides and halides in our tests, it told rightly whether a magnet has a net moment or is an antiferromagnet in 82 of 96, made strong magnets' net moments 14% too large on average, and gave moments to 13 of 22 that have no magnetic order. Its competing phases and elements may have used any of our builds. Put on one zero, their energies agreed within 0.13 meV per atom in nine of ten, but about one magnetic run in fifty ended in another state."}, "notes": ["The moments are spins alone, and a site's is that within a sphere whose radius is about 0.4 of its atom's shortest bond.", "The values with spin–orbit coupling rest on a further run, with no atom moved and the spins started along c. All the others leave it out.", "Plain r²SCAN's moments in the antiferromagnetic metals that we tested were about right where the measured ones are large, but 1 to 2 μB too high where those are about 2 μB or less. Plain r²SCAN also gives moments, small or large, to many metals that have no magnetic order.", "r²SCAN puts the magnetic metals Cr, Fe and Co too low in energy beside many of their compounds, so this crystal's energy above the hull may be too high."], "caution": "Some of these results are doubtful; see the notes after them.", "structure": {"cell": {"a": 4.136, "b": 11.757, "c": 6.935}, "sites": [["Sr", "4c", 0, 0.4482, 0.25], ["Co", "8f", 0, 0.1424, 0.0653], ["Sb", "4c", 0, 0.7277, 0.25], ["N", "4a", 0, 0, 0]], "relaxed_in": "r²SCAN", "starting_structure": "a calculated one from the Alexandria database"}, "values": {"magnetic_order": "antiferromagnetic", "kind_of_order_is_decided_in_this_method": true, "net_moment_μB_per_formula_unit": 0.0, "site_moments_μB": {"Co": [1.33, -1.33]}, "with_spin_orbit": {"sizes_of_spin_moments_μB": {"Co": 1.33}}, "without_it_on_the_same_k_points": {"sizes_of_spin_moments_μB": {"Co": 1.33}}, "list_of_orders": [{"order": "the ground state's order (spins opposed in none of the Co–Co pairs at 2.56 Å, half at 3.39 Å and all at 3.47 Å)", "energy_meV_per_magnetic_atom": -110}, {"order": "spins opposed in all of the Co–Co pairs at 2.56 Å, all at 3.39 Å and all at 3.47 Å", "energy_meV_per_magnetic_atom": -109}, {"order": "spins opposed in none of the Co–Co pairs at 2.56 Å, all at 3.39 Å and all at 3.47 Å", "energy_meV_per_magnetic_atom": -96}, {"order": "spins opposed in none of the Co–Co pairs at 2.56 Å, none at 3.39 Å and all at 3.47 Å", "energy_meV_per_magnetic_atom": -84}, {"order": "no moments", "energy_meV_per_magnetic_atom": 0}]}, "ground_state": {"method": "r²SCAN", "program": "dft", "energy_above_hull_meV_per_atom": 66}, "notes_on_the_results": {"notes": ["By their coarse meshes of k-points, the list's energies can be several meV off.", "Spins are parallel out to 2.56 Å, and opposed in half of the Co–Co pairs at 3.39 Å and in all at 3.47 Å. The spins form (110) layers 1.1 to 2.8 Å apart, two up and two down. The pairs that N bridges at over 140° are Co–N–Co at 3.47 Å (180°), all opposed.", "This is the lowest state found from 23 collinear starts. The list's distances and energies, per Co, are from rougher runs with fewer k-points, on one structure close to the final one. With the two compared states relaxed and with the full k-points, this state lies 80 meV per Co below the state without moments.", "In its magnetic order, a distortion strains the crystal by up to 0.4% and shifts atoms by up to 0.03 Å, which is averaged out in the structure that is given."]}}